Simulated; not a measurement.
{"formula": "SrTiV2O8", "space_group": "C2/m", "property": "lattice thermal conductivity", "of": {"temperature_K": 300}, "method": {"name": "harmonic phonons by finite displacements in r²SCAN", "program": "Our DFT code for the forces and phonopy 4.13 for the interpolation, with our own scripts for the force constants and sums", "known_error": "In our tests of r²SCAN, 11 of 136 crystals with a measured structure had an imaginary mode, and in 7 crystals whose lowest mode was at 20i to 73i cm⁻¹, VASP's lay within 9 cm⁻¹ of it."}, "notes": ["Wavevectors q are in the reciprocal axes of the conventional cell.", "The remaining notes are on the crystal's structure and ground state.", "In our tests on thirteen oxides of pentavalent V, the gap in r²SCAN was from 13% narrower than the measured one to 30% wider, and more often wider."], "caution": "Some of these results are doubtful; see the notes after them.", "values": {"conductivity_W_per_m_K": null}, "structure": {"cell": {"a": 8.569, "b": 5.608, "c": 7.175, "beta": 91.98}, "sites": [["Sr", "2a", 0, 0, 0], ["Ti", "2c", 0, 0, 0.5], ["V", "4i", 0.367, 0, 0.7182], ["O", "4i", 0.2213, 0, 0.5523], ["O", "4i", 0.2962, 0, 0.9287], ["O", "8j", 0.022, 0.2403, 0.3037]], "relaxed_in": "r²SCAN", "starting_structure": "a calculated one, made by putting other elements into a structure from the Materials Project or the Crystallography Open Database and relaxing it with the learned potential PET-OMat"}, "ground_state": {"method": "r²SCAN", "program": "our DFT code", "energy_above_hull_meV_per_atom": 5, "magnetic_order": "none"}, "notes_on_the_results": {"notes": ["No conductivity was calculated, since the Boltzmann equation needs every phonon to be real.", "There are imaginary modes at 3 of the 6 wavevectors that were calculated. The lowest calculated mode is 49i cm⁻¹ at q = (1, 0, 1/2). It has 67% of its kinetic energy on Sr and 29% on O, and moves the atoms mostly along b. Sr moves furthest. So the crystal would distort at 0 K, unless zero-point motion prevents it. Heat can make such a structure stable, which harmonic phonons can't show.", "The remaining notes are on the crystal's structure and ground state.", "The crystal lies 5 meV per atom above another structure of this formula, one built by analogy with a form of SrTiP₂O₈, in space group C2/c."]}, "run_times": {"this_property": ["Our DFT code, r²SCAN single point, 27 runs (12 atoms, 128 k-points): 15 to 29 s each on 4 vCPUs (AMD EPYC), summing to 12 min.", "Our DFT code, r²SCAN single point, 74 runs (24 atoms, 64 k-points): 11 to 20 s each on 16 vCPUs, summing to 19 min.", "Our DFT code, r²SCAN DFPT permittivity and Born charges with their ground state (12 atoms, 96 k-points, further k-points of its own for the field's response): 9 s on 16 vCPUs (AMD EPYC).", "phonopy, phonon spectrum and thermal properties from given force constants (12 atoms): 3 s on 4 vCPUs (AMD EPYC).", "phonopy, phonon density of states from given force constants (12 atoms): 2 s on 4 vCPUs (AMD EPYC).", "Together these used 5.9 vCPU-hours."]}}